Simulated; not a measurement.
{"formula": "MgSiO3", "space_group": "R-3", "property": "point defect", "of": {"defect": "P on Si's site"}, "method": {"name": "DD-RSH-CAM supercell at one k-point, with the atoms held where r²SCAN left them after a search in PBEsol, and corrected for its size", "program": "VASP 6.6.1, with our DFT code for the band gap and the permittivities, and pydefect 0.10.1 for the correction", "known_error": "Seventeen donors' levels were 0.19 eV from measured ones on average, but the six deeper than 0.1 eV were 0.4 off and the worst 1.7."}, "notes": ["Charges from +1 to −1 were calculated, in a supercell of 80 atoms whose images lie 9.5 Å apart. There, at one mean-value k-point, away from Γ, VASP relaxed eleven defect structures with PBEsol, and then, with r²SCAN, the best at each charge that the defect held. A relaxation stops, often at its first step in the second functional, once it is predicted to gain under 4 meV more in the first or 8 meV in the second, and that gain is counted. One that runs out of steps may have up to 50 meV left. The size correction (after Kumagai and Oba) uses a static permittivity of 9.2 to 9.3 by axis.", "Only the nearest neighbours are listed, so longer bonds may be left out.", "In our tests on nine oxides of Zn, Cd or main-group metals, DD-RSH-CAM's gap was always wider than the measured one, by 0.7 eV on average. So this gap may be too wide, and levels may lie nearer one edge or both than is given.", "The remaining notes are on the crystal's structure and ground state.", "The gap in r²SCAN is typically 20 to 30% too narrow, by our tests."], "caution": "Some of these results are doubtful; see the notes after them.", "structure": {"cell": {"a": 4.731, "c": 13.562}, "sites": [["Mg", "6c", 0, 0, 0.1404], ["Si", "6c", 0, 0, 0.3422], ["O", "18f", 0.0113, 0.3807, 0.9264]], "relaxed_in": "r²SCAN", "starting_structure": "a calculated one from the Materials Project"}, "values": {"host_band_gap_eV": 10.2, "stable_charges": [1, -1], "transition_levels": [{"charges": "+1/-1", "above_valence_band_eV": 7.51, "below_conduction_band_eV": 2.69}]}, "ground_state": {"method": "r²SCAN", "program": "our DFT code", "energy_above_hull_meV_per_atom": 109, "magnetic_order": "none"}, "notes_on_the_results": {"notes": ["VASP then ran DD-RSH-CAM on three of the defect's structures and on the perfect cell, with the atoms held. Those are the states that were stable in r²SCAN or might become so, and the hybrid hasn't tested any other charge. The valence-band top is the perfect cell's highest level, moved by r²SCAN's step from its k-point to the true top, and the gap of 10.2 eV is DD-RSH-CAM's by our DFT code. DD-RSH-CAM's share of exact exchange falls from 100% at short range to 33% at long range, which is the inverse of the crystal's electronic permittivity, and is half way between at 0.3 Å.", "As the Fermi level rises through the gap, the defect's charge goes from +1 to −1. (+1/−1) lies 7.51 eV above the valence-band top and 2.69 eV below the conduction-band bottom. It takes more than one electron at once (negative U), and there the charge 0 lies 0.49 eV higher.", "Counting from the valence-band top, the study from r²SCAN's energies, in HSE06's gap of 8.1 eV, has (+1/−1) at 5.99 eV. That puts (+1/−1) 2.14 eV below HSE06's conduction-band bottom.", "At a charge of +1, it has 6 O at 1.70 to 1.76 Å, where Si had 6 O at 1.76 to 1.83 Å. At a charge of −1, it has 3 O at 1.69 Å, where Si had 6 O at 1.76 to 1.83 Å (of which 3 O are now 2.40 Å away), and lies 0.3 Å off the site.", "At a charge of −1, DD-RSH-CAM leaves a force of 1.0 eV/Å, net of any in the perfect cell, on an atom, so that state might gain up to some tenths of an eV by relaxing.", "The remaining notes are on the crystal's structure and ground state.", "The crystal lies 109 meV per atom above another structure of this formula, a measured one (COD 1548551) in space group P2_1/c."]}, "run_times": {"this_property": ["Our DFT code, r²SCAN DFPT permittivity and Born charges with their ground state (10 atoms, 100 k-points, further k-points of its own for the field's response): 3 s on 16 vCPUs (AMD EPYC).", "Our DFT code, RPA@r²SCAN dielectric matrix at one q-point with its ground state (10 atoms, 9 k-points, 786 empty bands, 150 eV screening cutoff): 12 s on 4 vCPUs (Intel Xeon).", "Our DFT code, DD-RSH-CAM single point (10 atoms, 4×4×4 k-mesh): 8 s on 16 vCPUs (AMD EPYC).", "Our DFT code, DD-RSH-CAM's screened stand-in single point with band energies (10 atoms, 4×4×4 k-mesh, bands at 1 k-point): 11 s on 16 vCPUs (AMD EPYC).", "Our DFT code, r²SCAN single point (10 atoms, 100 k-points): 5 s on 4 vCPUs (AMD EPYC).", "Our DFT code, HSE06 single point with band energies (10 atoms, 4×4×4 k-mesh, bands at 1 k-point): 11 s on 16 vCPUs (AMD EPYC).", "Our DFT code, r²SCAN single point with band energies (10 atoms, 6×6×6 k-mesh, bands at 4 k-points): 7 s on 4 vCPUs (AMD EPYC).", "Our DFT code, r²SCAN DFPT Γ-point phonons, permittivity and Born charges with their ground state (10 atoms, 100 k-points, further k-points of its own for the field's response): 11 s on 16 vCPUs (AMD EPYC).", "pydefect, finite-size charge corrections, 12 runs: 2 to 3 s each on 4 vCPUs (AMD EPYC), summing to 26 s.", "Its runs, timed or not, include those on the perfect crystal, and the semilocal search for the defect's structures."]}}